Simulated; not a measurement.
{"material": "GaN with Li on 16.7% of the cation sites and Nb on 16.7% of the cation sites, stress-free", "wanted": "its permittivity, stiffness and piezoelectric constants", "series": ["GaN with n Li on cation sites and n Nb on cation sites, in a cell of 48 formula units, stress-free: the number n changes", "GaN with 8 Li on cation sites and 8 X on cation sites, in a cell of 48 formula units, stress-free: the element X changes"], "method": "Plane-wave PAW DFT in our DFT code, at 0 K, in a neutral periodic cell of 48 formula units, Ga32Li8Nb8N48, with a smooth cutoff centred at 570 eV (510 in HSE06). Structures were searched with the learned potential PET-MAD, and relaxed on the forces of r²SCAN+rVV10. The cations are in one fixed quasi-random arrangement. The cell's a and c are relaxed, and it keeps its hexagonal shape. Values in r²SCAN, PBEsol, LDA and HSE06 are each relaxed again in that functional, on its own lattice. Gaps are between the last filled and the first empty level on four k-points that include Γ, after a search for lower electronic states. Optical permittivities and Born charges are by perturbation theory, on k-points that our DFT code refines. The ions' harmonic response, the stiffness and the Berry phases are by finite differences on a shifted 2×2×2 k-mesh, and in HSE06 on those four points.", "definitions": "Permittivities are relative and at fixed strain, stiffnesses are at fixed field, and piezoelectric constants are the proper ones. All are those of one domain, with no part from moving walls, hopping defects or a change of phase. Axis 3 is c, from a cation to the anion that it bonds along c, and the tensors are averaged about it. d33f = e33/C33 and e31f = e31 − e33·C13/C33 are a clamped film's, kt² = e33²/(e33² + ε₀·ε33·C33), and the sound speed is the longitudinal one at open circuit. The effective polar frequency is that at which one vibration with all the Born charges' strength would give the ions' part of the permittivity. The shifts are means along axis 3, for a field or a strain along it, and linearity is tested only there. Coordinations are Hoppe's effective ones.", "known_errors": ["Mean errors of r²SCAN+rVV10 against measurements at room temperature, with marks that were set beforehand: undoped wurtzites' stiffness, 5% on 15 values (mark 10%); undoped wurtzites' piezoelectric constants, 17% on 6 values (mark 20%); undoped wurtzites' static permittivity, 8% on 5 values (mark 15%); d33 in wurtzite alloys other than AlScN, 57% on 4 values (mark 30%), which misses; their gain in d33, 37% on 6 changes with doping (mark 50%); wurtzites' optical permittivity, 12% on 11 values (mark 10%) and 37% on 5 changes with doping (mark 50%), which misses.", "For GaN alone, the sizes were off by these amounts: static permittivity +0 to +1% (2 values); stiffness −2 to +5% (5 values); optical permittivity +1% (1 value).", "Most alloys' measured values are films' or resonators', and laboratories differ by up to about half, so that error may not all be the method's. Strained films, GaN's piezoelectric constants and hosts other than AlN, GaN and ZnO weren't checked against measurements.", "Against denser k-meshes, in three alloys, the semilocal permittivities, stiffnesses and e33 moved by 0.2% at most, and the shears' e by under 2%.", "In 8 polar cells VASP, along our DFT code's patterns of shifts, differed on average by 12.6% in the ions' part of ε33, 1.2% in e33 and 0.3% in C33.", "In 12 nitride alloys, the standard deviation between two or three quasi-random arrangements was 0 to 8% in e33, 1 to 12% in d33f and 0 to 5% in ε33."], "doubts": ["Some of these results are doubtful; see the notes after them."], "phases": {"wurtzite": {"static_permittivity_33": {"r²SCAN+rVV10": 18.2, "r²SCAN": 18.17, "HSE06": 17.2}, "static_permittivity_11": {"r²SCAN+rVV10": 13.12, "r²SCAN": 13.13, "HSE06": 12.42}, "optical_permittivity_33": {"r²SCAN+rVV10": 7.27, "r²SCAN": 7.18, "HSE06": 6.12}, "optical_permittivity_11": {"r²SCAN+rVV10": 6.77, "r²SCAN": 6.69, "HSE06": 5.85}, "e33_C_per_m2": {"r²SCAN+rVV10": 1.14, "r²SCAN": 0.89, "HSE06": 0.77}, "e31_C_per_m2": {"r²SCAN+rVV10": -0.38, "r²SCAN": -0.35, "HSE06": -0.34}, "e15_C_per_m2": {"r²SCAN+rVV10": -0.22, "r²SCAN": -0.18, "HSE06": -0.17}, "d33_pm_per_V": {"r²SCAN+rVV10": 8.4, "r²SCAN": 6.6, "HSE06": 6.1}, "d31_pm_per_V": {"r²SCAN+rVV10": -3.0, "r²SCAN": -2.5, "HSE06": -2.3}, "d15_pm_per_V": {"r²SCAN+rVV10": -3.1, "r²SCAN": -2.5, "HSE06": -2.3}, "d33f_pm_per_V": {"r²SCAN+rVV10": 5.78, "r²SCAN": 4.53, "HSE06": 4.09}, "e31f_C_per_m2": {"r²SCAN+rVV10": -0.88, "r²SCAN": -0.72, "HSE06": -0.67}, "thickness_coupling_kt2_percent": {"r²SCAN+rVV10": 3.9, "r²SCAN": 2.4, "HSE06": 2.0}, "C33_GPa": {"r²SCAN+rVV10": 198, "r²SCAN": 195, "HSE06": 188}, "C11_GPa": {"r²SCAN+rVV10": 248, "r²SCAN": 246, "HSE06": 249}, "C12_GPa": {"r²SCAN+rVV10": 113, "r²SCAN": 109, "HSE06": 108}, "C13_GPa": {"r²SCAN+rVV10": 85, "r²SCAN": 81, "HSE06": 80}, "C44_GPa": {"r²SCAN+rVV10": 71, "r²SCAN": 71, "HSE06": 74}, "sound_speed_along_c_km_per_s": {"r²SCAN+rVV10": 6.15, "r²SCAN": 6.09, "HSE06": 5.96}, "gap_eV": {"r²SCAN+rVV10": 0.38, "r²SCAN": 0.39, "PBEsol": 0.23, "LDA": 0.21, "HSE06": 1.18}, "lattice_constants_A": {"r²SCAN+rVV10": [3.255, 5.125], "r²SCAN": [3.263, 5.147], "PBEsol": [3.259, 5.132], "LDA": [3.229, 5.074], "HSE06": [3.263, 5.14]}, "no_value": {"PBEsol": "Its gap is under 0.3 eV, so no response was calculated.", "LDA": "Its gap is under 0.3 eV, so no response was calculated."}, "what_explains_them_in_r²SCAN+rVV10": {"c_over_a": 1.574, "mean_u": 0.3881, "least_and_most_buckling_of_a_column_A": [0.29, 0.68], "volume_per_cation_site_A3": 23.52, "density_g_per_cm3": 5.446, "by_element": {"Ga": {"coordination": 3.8, "bond_A": 1.939, "bader_charge_e": 1.65, "born_charge_11_33_e": [2.77, 2.93], "shift_against_N_pm_per_MV_per_cm": 0.39, "shift_against_N_pm_per_percent_of_strain": 0.97}, "Li": {"coordination": 3.7, "bond_A": 2.034, "bader_charge_e": 0.88, "born_charge_11_33_e": [0.98, 1.01], "shift_against_N_pm_per_MV_per_cm": 0.47, "shift_against_N_pm_per_percent_of_strain": 0.66}, "Nb": {"coordination": 3.8, "bond_A": 1.949, "bader_charge_e": 2.35, "born_charge_11_33_e": [4.23, 4.93], "shift_against_N_pm_per_MV_per_cm": 0.63, "shift_against_N_pm_per_percent_of_strain": 1.0}, "N": {"coordination": 3.8, "bond_A": 1.959, "bader_charge_e": -1.64, "born_charge_11_33_e": [-2.71, -2.94]}}, "largest_shear_stress_that_the_held_shape_leaves_GPa": 0.4, "effective_polar_frequency_11_33_per_cm": [487, 399], "ions'_part_of_the_permittivity_33": {"linear": 10.93, "between fields of ±1 MV/cm": 10.94}, "with_the_ions_clamped": {"e33_C_per_m2": -0.79, "C33_GPa": 386}, "ions'_part_of_e33_C_per_m2": {"linear": 1.93, "between strains of ±0.5%": 1.94}}}}, "changes": {"from": "GaN, stress-free", "the wurtzite phase's static permittivity along c": {"r²SCAN+rVV10": 7.66, "r²SCAN": 7.54, "HSE06": 6.92, "methods_agree_on_the_sign": "yes"}, "the wurtzite phase's e33, in C/m²": {"r²SCAN+rVV10": 0.35, "r²SCAN": 0.16, "HSE06": 0.0, "methods_agree_on_the_sign": "too close to tell"}, "the wurtzite phase's d33 with its plane clamped, in pm/V": {"r²SCAN+rVV10": 3.82, "r²SCAN": 2.71, "HSE06": 2.17, "methods_agree_on_the_sign": "yes"}, "the wurtzite phase's thickness coupling kt², in %": {"r²SCAN+rVV10": 2.3, "r²SCAN": 1.0, "HSE06": 0.4, "methods_agree_on_the_sign": "yes"}, "the wurtzite phase's C33, in GPa": {"r²SCAN+rVV10": -206, "r²SCAN": -204, "HSE06": -213, "methods_agree_on_the_sign": "yes"}}, "r²SCAN+rVV10_structure_of_the_wurtzite_phase": {"cell_A": [[9.766, 0.0, 0.0], [0.0, 11.277, 0.0], [0.0, 0.0, 10.249]], "fractional_positions": {"Ga": "0.9904 0.0020 0.0008; 0.1695 0.2383 0.0085; 0.0113 0.1634 0.2543; 0.9924 0.0036 0.5093; 0.1701 0.2435 0.5068; 0.0044 0.1679 0.7528; 0.1679 0.4094 0.7462; 0.9943 0.6730 0.2606; 0.1681 0.9339 0.2545; 0.0018 0.4968 0.5124; 0.9883 0.6671 0.7445; 0.1746 0.9337 0.7478; 0.3351 0.1689 0.2531; 0.4997 0.3966 0.2554; 0.4970 0.2402 0.5283; 0.3339 0.4987 0.0026; 0.5115 0.7595 0.9802; 0.5016 0.9334 0.2527; 0.5096 0.7652 0.5149; 0.4939 0.9173 0.7567; 0.8313 0.2355 0.9985; 0.6535 0.1613 0.2519; 0.6647 0.9978 0.5030; 0.8324 0.2393 0.5057; 0.6766 0.1552 0.7497; 0.8272 0.4108 0.7457; 0.6563 0.4971 0.9874; 0.8300 0.9281 0.2510; 0.6671 0.5001 0.5122; 0.8299 0.7585 0.5072; 0.6676 0.6668 0.7567; 0.8331 0.9188 0.7655", "Li": "0.1725 0.4071 0.2522; 0.3454 0.0021 0.0031; 0.3449 0.0072 0.4973; 0.3244 0.1524 0.7376; 0.5017 0.4283 0.7408; 0.3398 0.6688 0.7500; 0.6680 0.9915 0.0016; 0.8228 0.7569 0.9982", "Nb": "0.9982 0.4970 0.9934; 0.1569 0.7613 0.9950; 0.1689 0.7573 0.5107; 0.4938 0.2479 0.9259; 0.3362 0.6687 0.2276; 0.3303 0.4960 0.4968; 0.8387 0.4095 0.2509; 0.6724 0.6663 0.2420", "N": "0.9992 0.0014 0.1931; 0.1665 0.2442 0.1924; 0.9995 0.1661 0.4423; 0.1623 0.4204 0.4470; 0.9993 0.0036 0.6952; 0.1568 0.2532 0.6907; 0.0014 0.1693 0.9437; 0.1678 0.4176 0.9448; 0.9912 0.5096 0.1866; 0.1547 0.7553 0.1940; 0.9995 0.6644 0.4494; 0.1439 0.9084 0.4415; 0.9971 0.4984 0.7016; 0.1519 0.7546 0.6945; 0.0027 0.6573 0.9361; 0.1614 0.9162 0.9404; 0.3326 0.0016 0.2044; 0.5013 0.2470 0.1789; 0.3374 0.1852 0.4421; 0.5086 0.4147 0.4469; 0.3362 0.9842 0.6822; 0.5102 0.2469 0.7195; 0.3286 0.1710 0.9423; 0.4908 0.4228 0.9443; 0.3499 0.5036 0.2010; 0.5061 0.7536 0.1954; 0.3343 0.6710 0.4284; 0.5131 0.9110 0.4360; 0.3181 0.5000 0.6754; 0.5104 0.7468 0.6935; 0.3276 0.6710 0.9845; 0.5000 0.9129 0.9404; 0.6686 0.0035 0.1985; 0.8350 0.2479 0.1940; 0.6638 0.1687 0.4468; 0.8371 0.4144 0.4406; 0.6710 0.9953 0.6906; 0.8359 0.2482 0.6927; 0.6721 0.1654 0.9402; 0.8294 0.4118 0.9461; 0.6704 0.4908 0.1935; 0.8324 0.7529 0.2055; 0.6737 0.6622 0.4330; 0.8351 0.9179 0.4426; 0.6796 0.5057 0.6931; 0.8310 0.7524 0.6934; 0.6629 0.6578 0.9504; 0.8451 0.9145 0.9456"}}, "notes_on_the_results": {"doubts": ["In r²SCAN+rVV10 and r²SCAN the wurtzite phase's gap is under 0.6 eV, where a functional's error in the gap can weigh heavily on the responses."]}, "run_times": ["one phase's search with PET-MAD, and its r²SCAN+rVV10 relaxations in our DFT code, 2 runs (96 atoms): 277 to 442 s each on 8 vCPUs (AMD EPYC, Intel Xeon).", "r²SCAN+rVV10 relaxations and responses to fields and strains, for 1 phase, in our DFT code (96 atoms): 9,885 s on 16 vCPUs (Intel Xeon).", "the phases relaxed again in r²SCAN, in our DFT code, with steps from PET-MAD (96 atoms): 172 s on 8 vCPUs (Intel Xeon).", "r²SCAN relaxations and responses to fields and strains, for 1 phase, in our DFT code (96 atoms): 4,381 s on 16 vCPUs (Intel Xeon).", "the phases relaxed again in PBEsol, in our DFT code, with steps from PET-MAD (96 atoms): 62 s on 8 vCPUs (AMD EPYC).", "PBEsol relaxations and responses to fields and strains, for 1 phase, in our DFT code (96 atoms): 146 s on 16 vCPUs (Intel Xeon).", "the phases relaxed again in LDA, in our DFT code, with steps from PET-MAD (96 atoms): 68 s on 8 vCPUs (AMD EPYC).", "LDA relaxations and responses to fields and strains, for 1 phase, in our DFT code (96 atoms): 140 s on 16 vCPUs (Intel Xeon).", "HSE06 relaxations and responses to fields and strains, for 1 phase, in our DFT code (96 atoms): 246 s on one H100."]}